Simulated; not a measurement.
{"series": "Steps on Ti-ended TiN(111)", "what_changes": "the step's direction", "about": "These values are gathered from the members' own records, and the series may have further members that aren't given here. A pair of members is compared in the methods that have both. The methods disagree on it if two put it in opposite orders, each by more than any stated margin, and it's otherwise too close to tell if one is within that margin. Signs are counted likewise. A percentage is null where the mean size is within the margin. Agreement between methods doesn't show that they're right.", "quantities": [{"quantity": "the step's energy with the widest terraces calculated, in meV/Å", "methods_and_checks": ["Single points in VASP on PBEsol's structures, each stretched to the method's own bulk lattice, at 0 K and with no reconstruction. The slabs are about 18 Å thick, with 0.3 eV of smearing. So that the steps are alike, the A step's ending with a further row of N added to its terraces or taken from them is left out, though it can lie lower. The method missed our check against eight measured ratios of step energies, with a median error of 14% in r²SCAN+rVV10."], "members": [{"member": "the A step (close-packed, with a square microfacet)", "note": "Of the (113) face: In r²SCAN+rVV10, spin lowers the thinner slab by 44 meV for each period of step, so that method's values, which are without spin, aren't of its lowest state. The other methods weren't tried with spin. The energy is negative in r²SCAN+rVV10, PBEsol, RPBE and LDA, by which the unreconstructed terrace may be unstable against forming steps. Of the (112) face: In r²SCAN+rVV10, spin lowers the thinner slab by 35 meV for each period of step, so that method's values, which are without spin, aren't of its lowest state. The other methods weren't tried with spin. The energy is negative in r²SCAN+rVV10, PBEsol, RPBE and LDA, by which the unreconstructed terrace may be unstable against forming steps. Of the (335) face: In r²SCAN+rVV10, spin lowers the thinner slab by 59 meV for each period of step, so that method's values, which are without spin, aren't of its lowest state. The other methods weren't tried with spin. The energy is negative in r²SCAN+rVV10, PBEsol, RPBE and LDA, by which the unreconstructed terrace may be unstable against forming steps. Of the (223) face: In r²SCAN+rVV10, spin lowers the thinner slab by 138 meV for each period of step, so that method's values, which are without spin, aren't of its lowest state. The other methods weren't tried with spin. The energy is negative in r²SCAN+rVV10, PBEsol, RPBE and LDA, by which the unreconstructed terrace may be unstable against forming steps. Of the (331) face: In r²SCAN+rVV10, spin lowers the thinner slab by 60 meV for each period of step, so that method's values, which are without spin, aren't of its lowest state. The other methods weren't tried with spin. The energy is negative in r²SCAN+rVV10, PBEsol, RPBE and LDA, by which the unreconstructed terrace may be unstable against forming steps. Of the (221) face: In r²SCAN+rVV10, spin lowers the thinner slab by 57 meV for each period of step, so that method's values, which are without spin, aren't of its lowest state. The other methods weren't tried with spin. The energy is negative in r²SCAN+rVV10, PBEsol, RPBE and LDA, by which the unreconstructed terrace may be unstable against forming steps. Of the (553) face: In r²SCAN+rVV10, spin lowers the thinner slab by 81 meV for each period of step, so that method's values, which are without spin, aren't of its lowest state. The other methods weren't tried with spin. The energy is negative in r²SCAN+rVV10, PBEsol, RPBE and LDA, by which the unreconstructed terrace may be unstable against forming steps. Of the (332) face: In r²SCAN+rVV10, spin lowers the thinner slab by 165 meV for each period of step, so that method's values, which are without spin, aren't of its lowest state. The other methods weren't tried with spin. The energy is negative in r²SCAN+rVV10, PBEsol, RPBE and LDA, by which the unreconstructed terrace may be unstable against forming steps. Of the (153) face: In r²SCAN+rVV10, spin lowers the thinner slab by 68 meV for each period of step, so that method's values, which are without spin, aren't of its lowest state. The other methods weren't tried with spin. The energy is negative in r²SCAN+rVV10, PBEsol, RPBE and LDA, by which the unreconstructed terrace may be unstable against forming steps. Of the (375) face: In r²SCAN+rVV10, spin lowers the thinner slab by 36 meV for each period of step, so that method's values, which are without spin, aren't of its lowest state. The other methods weren't tried with spin. The energy is negative in r²SCAN+rVV10, PBEsol, RPBE and LDA, by which the unreconstructed terrace may be unstable against forming steps. Of the (243) face: In r²SCAN+rVV10, spin lowers the thinner slab by 75 meV for each period of step, so that method's values, which are without spin, aren't of its lowest state. The other methods weren't tried with spin. The energy is negative in r²SCAN+rVV10, PBEsol, RPBE and LDA, by which the unreconstructed terrace may be unstable against forming steps. Of the (7 11 9) face: The single points leave forces of up to 0.35 eV/Å in r²SCAN+rVV10, so relaxing further in that method would change the energy more than usual. In r²SCAN+rVV10, spin lowers the thinner slab by 212 meV for each period of step, so that method's values, which are without spin, aren't of its lowest state. The other methods weren't tried with spin. The energy is negative in r²SCAN+rVV10, PBEsol, RPBE and LDA, by which the unreconstructed terrace may be unstable against forming steps. The steps around some island would cost no energy in r²SCAN+rVV10, PBEsol, RPBE and LDA, so no shape is given there.", "PBEsol": -131.9, "RPBE": -141.5, "LDA": -135.5}, {"member": "the B step (close-packed, with a triangular microfacet)", "note": "Of the (113) face: In r²SCAN+rVV10, spin lowers the thinner slab by 44 meV for each period of step, so that method's values, which are without spin, aren't of its lowest state. The other methods weren't tried with spin. The energy is negative in r²SCAN+rVV10, PBEsol, RPBE and LDA, by which the unreconstructed terrace may be unstable against forming steps. Of the (112) face: In r²SCAN+rVV10, spin lowers the thinner slab by 35 meV for each period of step, so that method's values, which are without spin, aren't of its lowest state. The other methods weren't tried with spin. The energy is negative in r²SCAN+rVV10, PBEsol, RPBE and LDA, by which the unreconstructed terrace may be unstable against forming steps. Of the (335) face: In r²SCAN+rVV10, spin lowers the thinner slab by 59 meV for each period of step, so that method's values, which are without spin, aren't of its lowest state. The other methods weren't tried with spin. The energy is negative in r²SCAN+rVV10, PBEsol, RPBE and LDA, by which the unreconstructed terrace may be unstable against forming steps. Of the (223) face: In r²SCAN+rVV10, spin lowers the thinner slab by 138 meV for each period of step, so that method's values, which are without spin, aren't of its lowest state. The other methods weren't tried with spin. The energy is negative in r²SCAN+rVV10, PBEsol, RPBE and LDA, by which the unreconstructed terrace may be unstable against forming steps. Of the (331) face: In r²SCAN+rVV10, spin lowers the thinner slab by 60 meV for each period of step, so that method's values, which are without spin, aren't of its lowest state. The other methods weren't tried with spin. The energy is negative in r²SCAN+rVV10, PBEsol, RPBE and LDA, by which the unreconstructed terrace may be unstable against forming steps. Of the (221) face: In r²SCAN+rVV10, spin lowers the thinner slab by 57 meV for each period of step, so that method's values, which are without spin, aren't of its lowest state. The other methods weren't tried with spin. The energy is negative in r²SCAN+rVV10, PBEsol, RPBE and LDA, by which the unreconstructed terrace may be unstable against forming steps. Of the (553) face: In r²SCAN+rVV10, spin lowers the thinner slab by 81 meV for each period of step, so that method's values, which are without spin, aren't of its lowest state. The other methods weren't tried with spin. The energy is negative in r²SCAN+rVV10, PBEsol, RPBE and LDA, by which the unreconstructed terrace may be unstable against forming steps. Of the (332) face: In r²SCAN+rVV10, spin lowers the thinner slab by 165 meV for each period of step, so that method's values, which are without spin, aren't of its lowest state. The other methods weren't tried with spin. The energy is negative in r²SCAN+rVV10, PBEsol, RPBE and LDA, by which the unreconstructed terrace may be unstable against forming steps. Of the (153) face: In r²SCAN+rVV10, spin lowers the thinner slab by 68 meV for each period of step, so that method's values, which are without spin, aren't of its lowest state. The other methods weren't tried with spin. The energy is negative in r²SCAN+rVV10, PBEsol, RPBE and LDA, by which the unreconstructed terrace may be unstable against forming steps. Of the (375) face: In r²SCAN+rVV10, spin lowers the thinner slab by 36 meV for each period of step, so that method's values, which are without spin, aren't of its lowest state. The other methods weren't tried with spin. The energy is negative in r²SCAN+rVV10, PBEsol, RPBE and LDA, by which the unreconstructed terrace may be unstable against forming steps. Of the (243) face: In r²SCAN+rVV10, spin lowers the thinner slab by 75 meV for each period of step, so that method's values, which are without spin, aren't of its lowest state. The other methods weren't tried with spin. The energy is negative in r²SCAN+rVV10, PBEsol, RPBE and LDA, by which the unreconstructed terrace may be unstable against forming steps. Of the (7 11 9) face: The single points leave forces of up to 0.35 eV/Å in r²SCAN+rVV10, so relaxing further in that method would change the energy more than usual. In r²SCAN+rVV10, spin lowers the thinner slab by 212 meV for each period of step, so that method's values, which are without spin, aren't of its lowest state. The other methods weren't tried with spin. The energy is negative in r²SCAN+rVV10, PBEsol, RPBE and LDA, by which the unreconstructed terrace may be unstable against forming steps. The steps around some island would cost no energy in r²SCAN+rVV10, PBEsol, RPBE and LDA, so no shape is given there.", "PBEsol": -173.6, "RPBE": -175.7, "LDA": -187.0}, {"member": "the open step along [11-2]", "note": "Of the (113) face: In r²SCAN+rVV10, spin lowers the thinner slab by 44 meV for each period of step, so that method's values, which are without spin, aren't of its lowest state. The other methods weren't tried with spin. The energy is negative in r²SCAN+rVV10, PBEsol, RPBE and LDA, by which the unreconstructed terrace may be unstable against forming steps. Of the (112) face: In r²SCAN+rVV10, spin lowers the thinner slab by 35 meV for each period of step, so that method's values, which are without spin, aren't of its lowest state. The other methods weren't tried with spin. The energy is negative in r²SCAN+rVV10, PBEsol, RPBE and LDA, by which the unreconstructed terrace may be unstable against forming steps. Of the (335) face: In r²SCAN+rVV10, spin lowers the thinner slab by 59 meV for each period of step, so that method's values, which are without spin, aren't of its lowest state. The other methods weren't tried with spin. The energy is negative in r²SCAN+rVV10, PBEsol, RPBE and LDA, by which the unreconstructed terrace may be unstable against forming steps. Of the (223) face: In r²SCAN+rVV10, spin lowers the thinner slab by 138 meV for each period of step, so that method's values, which are without spin, aren't of its lowest state. The other methods weren't tried with spin. The energy is negative in r²SCAN+rVV10, PBEsol, RPBE and LDA, by which the unreconstructed terrace may be unstable against forming steps. Of the (331) face: In r²SCAN+rVV10, spin lowers the thinner slab by 60 meV for each period of step, so that method's values, which are without spin, aren't of its lowest state. The other methods weren't tried with spin. The energy is negative in r²SCAN+rVV10, PBEsol, RPBE and LDA, by which the unreconstructed terrace may be unstable against forming steps. Of the (221) face: In r²SCAN+rVV10, spin lowers the thinner slab by 57 meV for each period of step, so that method's values, which are without spin, aren't of its lowest state. The other methods weren't tried with spin. The energy is negative in r²SCAN+rVV10, PBEsol, RPBE and LDA, by which the unreconstructed terrace may be unstable against forming steps. Of the (553) face: In r²SCAN+rVV10, spin lowers the thinner slab by 81 meV for each period of step, so that method's values, which are without spin, aren't of its lowest state. The other methods weren't tried with spin. The energy is negative in r²SCAN+rVV10, PBEsol, RPBE and LDA, by which the unreconstructed terrace may be unstable against forming steps. Of the (332) face: In r²SCAN+rVV10, spin lowers the thinner slab by 165 meV for each period of step, so that method's values, which are without spin, aren't of its lowest state. The other methods weren't tried with spin. The energy is negative in r²SCAN+rVV10, PBEsol, RPBE and LDA, by which the unreconstructed terrace may be unstable against forming steps. Of the (153) face: In r²SCAN+rVV10, spin lowers the thinner slab by 68 meV for each period of step, so that method's values, which are without spin, aren't of its lowest state. The other methods weren't tried with spin. The energy is negative in r²SCAN+rVV10, PBEsol, RPBE and LDA, by which the unreconstructed terrace may be unstable against forming steps. Of the (375) face: In r²SCAN+rVV10, spin lowers the thinner slab by 36 meV for each period of step, so that method's values, which are without spin, aren't of its lowest state. The other methods weren't tried with spin. The energy is negative in r²SCAN+rVV10, PBEsol, RPBE and LDA, by which the unreconstructed terrace may be unstable against forming steps. Of the (243) face: In r²SCAN+rVV10, spin lowers the thinner slab by 75 meV for each period of step, so that method's values, which are without spin, aren't of its lowest state. The other methods weren't tried with spin. The energy is negative in r²SCAN+rVV10, PBEsol, RPBE and LDA, by which the unreconstructed terrace may be unstable against forming steps. Of the (7 11 9) face: The single points leave forces of up to 0.35 eV/Å in r²SCAN+rVV10, so relaxing further in that method would change the energy more than usual. In r²SCAN+rVV10, spin lowers the thinner slab by 212 meV for each period of step, so that method's values, which are without spin, aren't of its lowest state. The other methods weren't tried with spin. The energy is negative in r²SCAN+rVV10, PBEsol, RPBE and LDA, by which the unreconstructed terrace may be unstable against forming steps. The steps around some island would cost no energy in r²SCAN+rVV10, PBEsol, RPBE and LDA, so no shape is given there.", "PBEsol": -186.7, "RPBE": -193.0, "LDA": -197.0}]}]}